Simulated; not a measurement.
{"formula": "K2S", "space_group": "P6_3/mmc", "property": "spin–orbit splittings at the band edges", "method": {"name": "r²SCAN with spin–orbit coupling", "program": "dft", "known_error": "In our tests on 11 semiconductors with no atom heavier than tellurium, r²SCAN's split-off energies were typically 5% under the measured ones (in Carrier and Wei, arXiv:cond-mat/0403409), while its gaps are usually too narrow, and its spin splittings have had only one test against measurement (Sakano et al., arXiv:1205.3005)."}, "notes": ["The bands, and so the gap, were made self-consistent with spin–orbit coupling, with no atom moved.", "The crystal has an inversion, which with time reversal keeps every level twofold, so no band's spins are split.", "The remaining notes are on the crystal's structure and ground state.", "A real form can lie above another if it is made at high pressure or temperature. DFT can also misrank two forms, as r²SCAN puts rutile above anatase, and hcp Co above bcc.", "The gap in r²SCAN+rVV10 is typically 20 to 30% too narrow, by our tests."], "values": {"r²SCAN_gap_without_the_coupling_eV": 2.9, "r²SCAN_gap_with_the_coupling_eV": 2.9, "valence_top_at": "Γ", "conduction_bottom_at": "Γ", "valence_spin_splitting_meV": 0, "valence_spin_splitting_coefficient_α_eV_Å": 0, "conduction_spin_splitting_meV": 0, "conduction_spin_splitting_coefficient_α_eV_Å": 0}, "structure": {"cell": {"a": 5.24, "c": 6.962}, "sites": [["K", "2a", 0, 0, 0], ["K", "2c", "1/3", "2/3", 0.25], ["S", "2d", "1/3", "2/3", 0.75]], "relaxed_in": "r²SCAN+rVV10", "starting_structure": "a calculated one from the Materials Project"}, "ground_state": {"method": "r²SCAN+rVV10", "program": "dft", "energy_above_hull_meV_per_atom": 41, "magnetic_order": "none"}, "notes_on_the_results": {"notes": ["Without the coupling, neither edge is a threefold level that lies clear of the other bands, so no split-off energy is given.", "The remaining notes are on the crystal's structure and ground state.", "The crystal lies 41 meV per atom above another structure of this formula, a measured one (COD 1011375) in space group Fm-3m."]}, "run_times": {"this_property": ["r²SCAN single point, 2 runs (6 atoms): 7 s (100 k-points) and 7 s (294 k-points) on 4 vCPUs (AMD EPYC).", "r²SCAN single point with band energies, 2 runs (6 atoms, 100 k-points): 7 s (bands at 3 k-points) and 12 s (bands at 48 k-points) on 4 vCPUs (AMD EPYC).", "r²SCAN+SOC single point with band energies (6 atoms, 100 k-points, with a search for the band edges over many further k-points): 6 s on 16 vCPUs (AMD EPYC).", "Together these used 3.8 vCPU-minutes."]}}